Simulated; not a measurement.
{"series": "Loss of nPr from M(nPr)(OMe)3 as a radical, in the gas", "what_changes": "the central atom, M", "about": "These values are gathered from the members' own records, and the series may have further members that aren't given here. A pair of members is compared in the methods that have both. The methods disagree on it if two put it in opposite orders, each by more than any stated margin, and it's otherwise too close to tell if one is within that margin. Signs are counted likewise. A percentage is null where the mean size is within the margin. Agreement between methods doesn't show that they're right.", "quantities": [{"quantity": "the reaction's enthalpy at 298 K, in kJ/mol", "methods_and_checks": [{"for": ["Ti(nPr)(OMe)3", "Zr(nPr)(OMe)3", "Hf(nPr)(OMe)3"], "about": "Single points, in Gaussian bases, on PBE0-D3(BJ) structures, with shared vibrational and spin–orbit terms. CCSD(T) is in a triple-zeta basis, with MP2's correction to quadruple zeta. A member may never have been made. The check that follows covers only the members that are marked as within it. On 30 measured transition metals' bond enthalpies (nearly all to F, Cl or methyl, and none of them to Zr or Hf), ωB97M-V is off by a mean of 18 kJ/mol (4.8%), and passes the marks that were set beforehand."}, {"for": ["Si(nPr)(OMe)3"], "about": "Single points, in Gaussian bases, on PBE0-D3(BJ) structures, with shared vibrational and spin–orbit terms. CCSD(T) is in a triple-zeta basis, with MP2's correction to quadruple zeta. A member may never have been made. The check that follows covers only the members that are marked as within it. On 36 measured main-group bond enthalpies (nearly all to H, halogens or alkyls, and none of them to Ga or In), ωB97M-V is off by a mean of 10 kJ/mol (3.1%), and passes the marks that were set beforehand."}], "members": [{"member": "Ti(nPr)(OMe)3", "note": "It's within the check.", "ωB97M-V": 214.5, "PBE0-D3(BJ)": 214.8, "r²SCAN-D4": 223.1, "ωB97M(2)": 227.9, "CCSD(T)": 233.0}, {"member": "Zr(nPr)(OMe)3", "ωB97M-V": 279.0, "PBE0-D3(BJ)": 266.9, "r²SCAN-D4": 253.7, "ωB97M(2)": 278.1, "CCSD(T)": 279.3}, {"member": "Hf(nPr)(OMe)3", "ωB97M-V": 304.5, "PBE0-D3(BJ)": 288.3, "r²SCAN-D4": 275.1, "ωB97M(2)": 303.9, "CCSD(T)": 300.9}, {"member": "Si(nPr)(OMe)3", "note": "It's within the check.", "ωB97M-V": 399.7, "PBE0-D3(BJ)": 374.0, "r²SCAN-D4": 355.4, "ωB97M(2)": 396.9, "CCSD(T)": 392.6}], "agreement": {"margin": 4.0, "all methods": {"on_each_member's_sign": {"agree": 4, "disagree": 0}, "on_each_pair's_order": {"agree": 6, "disagree": 0}}, "PBE0-D3(BJ) against ωB97M-V": {"on_each_member's_sign": {"agree": 4, "disagree": 0}, "on_each_pair's_order": {"agree": 6, "disagree": 0}, "mean_difference": -13.4, "mean_absolute_difference_as_percent_of_the_mean_size": 4.5, "mean_absolute_difference_in_changes_between_members_as_percent_of_their_mean_size": 14.1}, "r²SCAN-D4 against ωB97M-V": {"on_each_member's_sign": {"agree": 4, "disagree": 0}, "on_each_pair's_order": {"agree": 6, "disagree": 0}, "mean_difference": -22.6, "mean_absolute_difference_as_percent_of_the_mean_size": 9.0, "mean_absolute_difference_in_changes_between_members_as_percent_of_their_mean_size": 28.0}, "ωB97M(2) against ωB97M-V": {"on_each_member's_sign": {"agree": 4, "disagree": 0}, "on_each_pair's_order": {"agree": 6, "disagree": 0}, "mean_difference": 2.27, "mean_absolute_difference_as_percent_of_the_mean_size": 1.5, "mean_absolute_difference_in_changes_between_members_as_percent_of_their_mean_size": 8.4}, "CCSD(T) against ωB97M-V": {"on_each_member's_sign": {"agree": 4, "disagree": 0}, "on_each_pair's_order": {"agree": 6, "disagree": 0}, "mean_difference": 2.03, "mean_absolute_difference_as_percent_of_the_mean_size": 2.5, "mean_absolute_difference_in_changes_between_members_as_percent_of_their_mean_size": 13.9}}}, {"quantity": "the length of the bond that breaks, in Å", "methods_and_checks": ["Relaxed in PBE0-D3(BJ), in the DFT code. On 33 measured gas-phase bond lengths, PBE0-D3(BJ) is off by a mean of 0.009 Å (0.5%), and passes the marks that were set beforehand."], "members": [{"member": "Ti(nPr)(OMe)3", "PBE0-D3(BJ)": 2.081}, {"member": "Zr(nPr)(OMe)3", "PBE0-D3(BJ)": 2.242}, {"member": "Hf(nPr)(OMe)3", "PBE0-D3(BJ)": 2.223}, {"member": "Si(nPr)(OMe)3", "PBE0-D3(BJ)": 1.853}]}]}